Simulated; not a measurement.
{"formula": "Sm2O2Te", "space_group": "I4/mmm", "property": "orbital make-up of the electronic states", "method": {"name": "r²SCAN, with Löwdin's projections of the states", "program": "our DFT code", "known_error": "In our tests on 61 crystals, our DFT code and VASP agreed within 0.05 eV on a centre and 1 point on a share nine times in ten, but another choice of orbitals often changes a share by 10 to 60% of itself, and typically moves a centre by 0.1 eV, or by 0.3 for an early metal's d and 0.7 for a metal's p."}, "notes": ["Our DFT code projects the states on free atoms' orbitals, made orthogonal by Löwdin's method, and our own script averages over energy, so counts and shares are approximate.", "A shell's centre is the mean energy of the middle 80% of its filled states, over all its element's atoms, and its marks are the means around their 10% and 90% points. Its count includes its share of the bonds, so a formally empty shell has one too.", "What a shell has below the lowest energy that is counted, as in the 2s bands of N, O and F, is left out, so its count can be short.", "Energies are from the valence-band top, and states are counted down to −12 eV, or −17 for Te 5s. A shell may have gaps between its marks, so its centre is a mean and needn't be a level. Weight in a distant band can pull a mark far out, and the centre too.", "The shares of the highest filled and the lowest empty state are means over any states that are degenerate with them. Those within 0.3 eV can differ, since a flatter band nearby can outweigh that state.", "The rest of the states lies in shells that aren't named, such as most elements' outer s, or in no orbital, as between the atoms. Most metals' empty p shells aren't projected on, so their neighbours' counts and shares take in part of that weight.", "The d shell of Sm is wide enough to take in part of the neighbours' states, so its weight in the filled states can be too high.", "These states are calculated without spin–orbit coupling, which would split Te 5p.", "The remaining notes are on the crystal's structure and ground state.", "Sm is calculated as trivalent, with its 4f electrons held in the core, so their moment and levels are left out. Its PAW file is pslibrary's, regenerated with an added f projector that was set by agreement with VASP.", "Sm's empty 4f level may really lie below the conduction band, and narrow the gap.", "The gap in r²SCAN is typically 20 to 30% too narrow, by our tests.", "The ground state's values with spin–orbit coupling are our DFT code's without it, plus the changes that VASP finds in r²SCAN, since our DFT code can't add it with our PAW files that hold 4f electrons in the core."], "values": {"filled_shells": {"Sm 5d": {"electrons_per_atom": 1.4, "centre_eV": -3.79, "lower_mark_eV": -6.0, "upper_mark_eV": -1.6}, "O 2p": {"electrons_per_atom": 4.8, "centre_eV": -3.74, "lower_mark_eV": -4.7, "upper_mark_eV": -2.4}, "Te 5s": {"electrons_per_atom": 1.7, "centre_eV": -10.32, "lower_mark_eV": -10.7, "upper_mark_eV": -9.3}, "Te 5p": {"electrons_per_atom": 4.8, "centre_eV": -1.78, "lower_mark_eV": -3.4, "upper_mark_eV": -0.5}}, "shares_within_0.3_eV_of_the_valence_band_top_percent": {"Te 5p": 82, "Sm 5d": 11, "O 2p": 5, "the rest": 1}, "shares_within_0.3_eV_of_the_conduction_band_bottom_percent": {"Sm 5d": 70, "O 2p": 4, "Te 5p": 1, "the rest": 26}, "shares_of_the_highest_filled_state_percent": {"Te 5p": 84, "Sm 5d": 10, "O 2p": 5, "the rest": 1}, "shares_of_the_lowest_empty_state_percent": {"Sm 5d": 63, "O 2p": 6, "the rest": 31}}, "structure": {"cell": {"a": 4.003, "c": 12.748}, "sites": [["Sm", "4e", 0, 0, 0.339], ["O", "4d", 0, 0.5, 0.25], ["Te", "2a", 0, 0, 0]], "relaxed_in": "r²SCAN", "starting_structure": "a measured one from the Crystallography Open Database"}, "ground_state": {"method": "r²SCAN", "program": "our DFT code", "energy_above_hull_meV_per_atom": 0, "magnetic_order_without_4f_moments": "none"}, "run_times": {"this_property": ["Our DFT code, r²SCAN single point with density of states (5 atoms, 7×7×7 k-mesh, 15×15×15 k-mesh for the density of states): 21 s on 4 vCPUs (AMD EPYC)."]}}